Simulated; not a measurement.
{"formula": "Sr2Nb2O5N", "space_group": "P4/mmm", "property": "plasma frequency and Fermi velocity", "method": {"name": "r²SCAN", "program": "The DFT code and BoltzTraP2 26.3.1", "known_error": "In our tests on 28 metals, its plasma frequencies missed the measured ones by 13% in the median and were mostly too high, most of all in the magnets Fe and FeSn, at 1.7 and 2.6 times the measured."}, "notes": ["BoltzTraP2 interpolated the bands from 160 irreducible k-points. The sums over the Fermi surface are at 300 K, without spin–orbit coupling. The plasma frequency is Drude's, unscreened. All electrons are taken to have one mean free path λ, which isn't calculated. Correlations that make electrons heavier are left out."], "structure": {"cell": {"a": 4.026, "c": 8.116}, "sites": [["Sr", "1a", 0, 0, 0], ["Sr", "1b", 0, 0, 0.5], ["Nb", "2h", 0.5, 0.5, 0.2559], ["O", "1c", 0.5, 0.5, 0], ["O", "4i", 0, 0.5, 0.2442], ["N", "1d", 0.5, 0.5, 0.5]], "relaxed_in": "r²SCAN", "starting_structure": "a calculated one from the Open Quantum Materials Database"}, "values": {"plasma_frequency_eV": 3.71, "rms_fermi_velocity_1e5_m_per_s": 5.99, "resistivity_times_mean_free_path_1e-16_ohm_m2": 21.4, "lowest_plasma_frequency_eV": 3.64, "highest_plasma_frequency_eV": 3.74, "resistivity_times_mean_free_path_along_best_axis_1e-16_ohm_m2": 21.3, "resistivity_times_mean_free_path_along_worst_axis_1e-16_ohm_m2": 21.5}, "ground_state": {"method": "r²SCAN", "program": "dft", "energy_above_hull_meV_per_atom": 13, "magnetic_order": "none"}, "notes_on_the_results": {"notes": ["The plasma frequency is 3.74 eV in the ab plane and 3.64 along c, with a root mean square of 3.71. On their own k-mesh, these sums have 0.19 states per eV and atom at the Fermi level.", "The resistivity times λ is 21.3 × 10⁻¹⁶ Ω m² in the ab plane and 21.5 along c, with a harmonic mean of 21.4."]}, "run_times": {"this_property": ["r²SCAN single point with band energies (10 atoms, 384 k-points, bands at 65 k-points): 12 s on 4 vCPUs (AMD EPYC).", "r²SCAN single point with band energies, 2 runs (10 atoms, 384 k-points): 6 s (bands at 160 k-points) and 8 s (bands at 320 k-points) on 16 vCPUs.", "BoltzTraP2, band interpolation and Boltzmann transport, 2 runs (10 atoms, 4 bands): 4 s (160 irreducible k-points) and 5 s (65 irreducible k-points) on 4 vCPUs (AMD EPYC).", "Together these used 5.1 vCPU-minutes."]}}